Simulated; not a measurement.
{"formula": "Hf2VTe4", "space_group": "C2/m", "property": "band gap", "method": {"name": "HSE06, without phonons or spin–orbit coupling", "program": "dft", "known_error": "In our tests HSE06 left no gap in two magnets that are measured to have one of about 1 eV or more."}, "notes": ["The calculation keeps the crystal's symmetry, so it could miss a gap that needs orbitals or charges to order, or atoms to pair.", "The remaining notes are on the crystal's structure and ground state.", "r²SCAN+rVV10 can give a metal moments that are too large, or that the real one lacks, and can choose the wrong order."], "caution": "The crystal's structure or ground state is in some doubt; see the notes after the results.", "values": {"band_gap_eV": 0.0}, "structure": {"cell": {"a": 14.874, "b": 3.884, "c": 6.968, "beta": 116.98}, "sites": [["Hf", "4i", 0.2516, 0, 0.2905], ["V", "2a", 0, 0, 0], ["Te", "4i", 0.1053, 0, 0.4451], ["Te", "4i", 0.3714, 0, 0.0392]], "relaxed_in": "r²SCAN+rVV10", "starting_structure": "a calculated one from the Alexandria database"}, "ground_state": {"method": "r²SCAN+rVV10", "program": "dft", "energy_above_hull_meV_per_atom": 6, "band_gap_eV": 0.0, "band_gap_with_spin_orbit_eV": 0.0, "magnetic_order": "antiferromagnetic"}, "notes_on_the_results": {"notes": ["The remaining notes are on the crystal's structure and ground state.", "In its magnetic order, a distortion shifts atoms by up to 0.02 Å, which is averaged out in the structure that is given."]}, "run_times": {"this_property": ["HSE06 single point with band energies, 2 runs (14 atoms, 48 k-points, bands at 7 k-points, spin-polarised): 3.1 to 3.2 min each on 32 vCPUs (Intel Xeon).", "PBEsol+U single point, 2 runs (14 atoms, 8 k-points, spin-polarised): 8 to 13 s each on 4 vCPUs (AMD EPYC).", "PBEsol+U search for the lowest filling of the orbitals (14 atoms, 8 k-points, spin-polarised, light settings): 58 s on 4 vCPUs (AMD EPYC).", "Together these used 3.4 vCPU-hours."]}}